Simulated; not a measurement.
{"formula": "CaFe2CmO6", "space_group": "P-1", "property": "effective masses", "method": {"name": "r²SCAN+U without spin–orbit coupling or phonons, as the bare bands' conductivity masses, averaged over each edge's carriers at 300 K", "program": "The DFT code and BoltzTraP2 26.3.1", "known_error": "Our tests don't cover masses that fail their checks, or that are from a gap under 0.1 eV."}, "notes": ["These masses can depend strongly on the U, and with the same U two codes differed by a quarter in one of our tests. Real carriers in such a crystal may hop as small polarons, which are left out.", "In reality an actinide's 5f bands are much changed by spin–orbit coupling and by correlation, which are left out, so the figures for any edge that is made of them are only a rough guide.", "The remaining notes are on the crystal's structure and ground state.", "Nearly all the compounds of Cm from which the hull is built are copies of like elements' compounds, so a missing competing phase is likelier than usual.", "The ground state's band edges weren't searched for again with spin–orbit coupling, so its gap with that may be too wide. The ground state's two gaps alone don't show whether spin–orbit coupling has inverted the bands.", "In our tests on oxides, the gap in r²SCAN with a U missed measured ones by 0.5 eV on average, and was about as often too wide as too narrow.", "r²SCAN+U can choose the wrong magnetic order, or give one to a crystal that really has none."], "caution": "Some of these results are doubtful; see the notes after them.", "structure": {"cell": {"a": 5.4, "b": 5.529, "c": 7.591, "alpha": 89.49, "beta": 90.24, "gamma": 91.6}, "sites": [["Ca", "2i", 0.0151, 0.55, 0.2491], ["Fe", "1a", 0, 0, 0], ["Fe", "1b", 0, 0, 0.5], ["Fe", "1e", 0.5, 0.5, 0], ["Fe", "1h", 0.5, 0.5, 0.5], ["Cm", "2i", 0.49, 0.0521, 0.2502], ["O", "2i", 0.0838, 0.0249, 0.7446], ["O", "2i", 0.2069, 0.2807, 0.4504], ["O", "2i", 0.2177, 0.2954, 0.0466], ["O", "2i", 0.2899, 0.8026, 0.0406], ["O", "2i", 0.3009, 0.7875, 0.4587], ["O", "2i", 0.4147, 0.5178, 0.7558]], "relaxed_in": "r²SCAN+U (U = 2.5 eV on Fe)", "starting_structure": "a guess, made by putting other elements into another crystal's structure, with its cell estimated from like compounds, by learned potentials and a fit to DFT's volumes"}, "values": {"electron_mass_mₑ": null, "hole_mass_mₑ": null}, "ground_state": {"method": "r²SCAN+U", "program": "dft", "energy_above_hull_meV_per_atom": 2, "magnetic_order": "antiferromagnetic"}, "notes_on_the_results": {"notes": ["Carrier masses, by BoltzTraP2 on the DFT code's bands in r²SCAN+U without spin–orbit coupling, whose gap is 0.09 eV. They are averaged over the carriers in all of a band edge's valleys at 300 K, with one relaxation time. The figures in these notes are only a guide, and aren't given as values.", "Electrons: 0.41 mₑ at 7° from [11−1], 0.79 at 7° from [111] and 10.1 at 2° from [1−10], with a harmonic mean of 0.79. Their density-of-states mass, with all bands and valleys, is 1.80 mₑ. At the edge's own wavevector, the next band of its spin lies 0.06 eV higher. Among the states within 0.1 eV of the edge, that vertical distance falls to about 0.05 eV.", "Holes: 0.72 mₑ at 6° from [1−10], 1.90 at 13° from [11−1] and 3.22 at 15° from [111], with a harmonic mean of 1.35. Their density-of-states mass, with all bands and valleys, is 1.64 mₑ. At the edge's own wavevector, the next band of its spin lies 0.08 eV lower. Among the states within 0.1 eV of the edge, that vertical distance falls to about 0.02 eV.", "The magnetic cell is twice as large as the crystal's primitive cell. That folds the bands, so the next band can be the same one, brought from another wavevector.", "With a gap under 0.1 eV the masses are unsure, since a slight error in the levels could close it, or change a light mass greatly."]}, "run_times": {"this_property": ["r²SCAN+U single point with band energies, 8 runs (40 atoms, 90 k-points, spin-polarised): from 3.6 min (bands at 64 k-points) to 6.8 min (bands at 264 k-points) on 16 vCPUs (Intel Xeon), summing to 46 min.", "BoltzTraP2, band interpolation and Boltzmann transport (40 atoms, 14 bands, 574 irreducible k-points): 8 s on 4 vCPUs (AMD EPYC).", "Together these used 12 vCPU-hours."]}}